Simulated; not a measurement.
{"series": "Exchange of hydroxide, oxide or water for H₄SiO₄, to give Hf(IV) with n × silicate, at a net charge of −2", "what_changes": "the number of ligands, n", "about": "These values are gathered from the members' own records, and the series may have further members that aren't given here. A pair of members is compared in the methods that have both. The methods disagree on it if two put it in opposite orders, each by more than any stated margin, and it's otherwise too close to tell if one is within that margin. Signs are counted likewise. A percentage is null where the mean size is within the margin. Agreement between methods doesn't show that they're right.", "quantities": [{"quantity": "log₁₀ K of exchange, with 12 outer waters", "methods_and_checks": ["Single points in def2-TZVPD and SMD water, with any CCSD(T) in a local approximation (DLPNO) and near its basis limit, on B3LYP-D4's structures and vibrations of the lowest forms that a learned potential proposed, at 25 °C. Any CCSD(T) has ωB97M-V's outer waters. All methods share their arrangements, which scatter by about 6 kJ/mol a solute, so small differences between members may be chance. We found too few measured constants of this sort to check it. As a rough guide, this is the check of our binding constants. Against 553 binding constants that were measured, or follow from measured constants, ωB97M-V's values with 12 outer waters were 2.5 powers of ten off on average (50% of their mean size), with a mean error of +1.8."], "members": [{"member": "n = 1", "note": "[Hf(OH)₆]²⁻ + H₄SiO₄ ⇌ [Hf(H₃SiO₄)(OH)₅]²⁻ + H₂O. Its record lists a doubt.", "ωB97M-V": 5.2, "PBE0-D3(BJ)": 5.4, "r²SCAN-D4": 4.3, "CCSD(T)": 5.2}, {"member": "n = 2", "note": "[Hf(H₃SiO₄)(OH)₅]²⁻ + H₄SiO₄ ⇌ [Hf(H₃SiO₄)₂(OH)₄]²⁻ + H₂O.", "ωB97M-V": 5.3, "PBE0-D3(BJ)": 4.8, "r²SCAN-D4": 4.0}], "agreement": {"margin": 0.5, "all methods": {"on_each_member's_sign": {"agree": 2, "disagree": 0}, "on_each_pair's_order": {"agree": 0, "disagree": 0, "too_close_to_tell": 1}}, "PBE0-D3(BJ) against ωB97M-V": {"on_each_member's_sign": {"agree": 2, "disagree": 0}, "on_each_pair's_order": {"agree": 0, "disagree": 0, "too_close_to_tell": 1}, "mean_difference": -0.15, "mean_absolute_difference_as_percent_of_the_mean_size": 6.7, "mean_absolute_difference_in_changes_between_members_as_percent_of_their_mean_size": null}, "r²SCAN-D4 against ωB97M-V": {"on_each_member's_sign": {"agree": 2, "disagree": 0}, "on_each_pair's_order": {"agree": 0, "disagree": 0, "too_close_to_tell": 1}, "mean_difference": -1.1, "mean_absolute_difference_as_percent_of_the_mean_size": 21.0, "mean_absolute_difference_in_changes_between_members_as_percent_of_their_mean_size": null}}}, {"quantity": "log₁₀ K of exchange, with no outer waters", "methods_and_checks": ["Single points in def2-TZVPD and SMD water, with any CCSD(T) in a local approximation (DLPNO) and near its basis limit, on B3LYP-D4's structures and vibrations of the lowest forms that a learned potential proposed, at 25 °C. Each species' form was chosen by ωB97M-V, allowing for outer waters, and so needn't be its lowest without them, or in another method. We found too few measured constants of this sort to check it. As a rough guide, this is the check of our binding constants. Against 553 binding constants that were measured, or follow from measured constants, ωB97M-V's values with no outer waters were 9.3 powers of ten off on average (185% of their mean size), with a mean error of +9.3."], "members": [{"member": "n = 1", "note": "[Hf(OH)₆]²⁻ + H₄SiO₄ ⇌ [Hf(H₃SiO₄)(OH)₅]²⁻ + H₂O. Its record lists a doubt.", "ωB97M-V": 8.5, "PBE0-D3(BJ)": 9.1, "r²SCAN-D4": 9.2, "LC-ωPBE-D3(BJ)": 8.7, "CCSD(T)": 8.6}, {"member": "n = 2", "note": "[Hf(H₃SiO₄)(OH)₅]²⁻ + H₄SiO₄ ⇌ [Hf(H₃SiO₄)₂(OH)₄]²⁻ + H₂O.", "ωB97M-V": 7.0, "PBE0-D3(BJ)": 7.6, "r²SCAN-D4": 7.6, "LC-ωPBE-D3(BJ)": 7.5}], "agreement": {"margin": 0.5, "all methods": {"on_each_member's_sign": {"agree": 2, "disagree": 0}, "on_each_pair's_order": {"agree": 1, "disagree": 0}}, "PBE0-D3(BJ) against ωB97M-V": {"on_each_member's_sign": {"agree": 2, "disagree": 0}, "on_each_pair's_order": {"agree": 1, "disagree": 0}, "mean_difference": 0.6, "mean_absolute_difference_as_percent_of_the_mean_size": 7.7, "mean_absolute_difference_in_changes_between_members_as_percent_of_their_mean_size": 0.0}, "r²SCAN-D4 against ωB97M-V": {"on_each_member's_sign": {"agree": 2, "disagree": 0}, "on_each_pair's_order": {"agree": 1, "disagree": 0}, "mean_difference": 0.65, "mean_absolute_difference_as_percent_of_the_mean_size": 8.4, "mean_absolute_difference_in_changes_between_members_as_percent_of_their_mean_size": 6.7}, "LC-ωPBE-D3(BJ) against ωB97M-V": {"on_each_member's_sign": {"agree": 2, "disagree": 0}, "on_each_pair's_order": {"agree": 1, "disagree": 0}, "mean_difference": 0.35, "mean_absolute_difference_as_percent_of_the_mean_size": 4.5, "mean_absolute_difference_in_changes_between_members_as_percent_of_their_mean_size": 20.0}}}, {"quantity": "the product's shortest bond from the centre to that ligand, in Å", "methods_and_checks": ["B3LYP-D4 in C-PCM water, with no outer waters. Each species' form was chosen by ωB97M-V, allowing for outer waters, and so needn't be its lowest without them, or in another method."], "members": [{"member": "n = 1", "note": "In [Hf(H₃SiO₄)(OH)₅]²⁻.", "B3LYP-D4": 2.126}, {"member": "n = 2", "note": "In [Hf(H₃SiO₄)₂(OH)₄]²⁻.", "B3LYP-D4": 2.114}]}]}